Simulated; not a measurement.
{"material": "amorphous SiO₂/largely crystalline HfO₂ with an oxide layer of 50% La and 50% Nb, at 10.9×10¹⁴ cations/cm²", "family": "thinner and thicker dipole layers between amorphous silica and largely crystalline hafnia", "design": {"dopant": "La", "codopant": "Nb", "share": 50, "cations": 12}, "added_cations_1e14_per_cm2": {"La": 5.44, "Nb": 5.44}, "method": "Learned potentials made this structure. NEP89 quenched the two films, and PET-MAD relaxed them, and then, with every mass set to 25 u, melted the middle of the stack at 5000 K, held it at 3200 K for 4.5 ps, cooled it to 1400 K in 9 ps and then to 100 K, and relaxed it. r²SCAN at 500 eV (PAW, Γ point, dipole correction) then relaxed it for up to 12 steps, towards 0.12 eV/Å. Atoms tagged 0 stayed where the potentials put them, and those tagged 2 moved as one body. The undoped stacks' and crystalline oxides' values were calculated beforehand in the DFT code, with the same PAW files. A threshold shift is the vacuum step of a blank, which is the same stack with a layer of HfO₂, less this stack's. The blank's layer has as many cations as this one. What HSE06 adds to the blank is taken from a blank with eight. No cell was tested for whether bonds still join the silica to the hafnia.", "check_against_measurements": "At this dose the method failed its check. With La, Al and Y, mean shifts from the blank were 0.37 V off, where predicting no shift gives 0.29, though the three came out in the measured order. From the stack with no layer, which wasn't the check's zero, they were 0.20 V off. The measured values were interpolated or scaled from other doses, and the other elements and quantities are unchecked at this one. Measured with La alone, in other stacks: −55 mV for each 10¹⁴/cm² (Suarez-Segovia et al., IEEE Electron Device Letters), and −0.35 V from a cap of unknown dose (Sato et al., VLSI Symposium 2008). No measured shift was compared for Nb.", "limits": "There is no silicon channel, gate metal or fixed charge, and the layer was put at the interface by hand. The potentials have no explicit long-range electrostatics. PET-MAD's energies favour large dipoles more than r²SCAN's do, so it probably exaggerates differences between layers. The slab's free faces can set its gap. The melt's height is fixed by an assumed volume for each oxide, which the added thickness mostly repeats.", "note": "This is one small glass. Its step scatters from glass to glass by 0.6 to 1.2 V, depending on the layer, so only the mean of many is a prediction. A state's shares are as the DFT code divides it among the atoms, and another division would give other shares.", "zero_of_the_shifts": "The blank only adds HfO₂ to HfO₂, which should shift nothing, yet its vacuum step lies 0.41 ± 0.05 V from that of the stack with no layer, for an unknown cause. So the zero of these shifts is unsure by about that much, and those from the blank were mostly more negative than the measured ones.", "threshold_shift_of_all_cells_V": {"mean": -0.447, "standard_error": 0.075, "cells": 128, "mean_from_the_stack_with_no_layer": -0.037}, "r2SCAN": {"vacuum_step_hafnia_less_silica_eV": -1.818, "slab_gap_eV": 3.593, "highest_filled_state_shares": {"O": 0.94, "Si": 0.0, "Hf": 0.04, "Nb": 0.0, "La": 0.01}, "lowest_empty_state_shares": {"O": 0.32, "Si": 0.01, "Hf": 0.03, "Nb": 0.62, "La": 0.02}, "threshold_shift_V": 0.042, "largest_force_left_eV_per_angstrom": 0.069, "dopants": {"La": {"effective_coordination_number": 5.75, "oxygen_bond_angstrom": 2.45, "share_of_its_oxygens_on_Si": 0.32, "share_of_its_oxygens_on_Hf": 0.54}, "Nb": {"effective_coordination_number": 4.45, "oxygen_bond_angstrom": 1.91, "share_of_its_oxygens_on_Si": 0.16, "share_of_its_oxygens_on_Hf": 0.48}}, "Si_O_Si_bridges": 42, "oxygens_on_one_Si": 12, "O_O_bonds": 0}, "structure_from_the_learned_potentials": {"cell_angstrom": [10.5, 10.5, 31.0], "elements": "O Si O Si O O O O O O Si O Si O O O O Si O Si O O O Si O O Si O O O O Si Si Si O O Si O Si O O O O O O O Si Si Si O Si O Si Si O Si O O O O Si O Si Si O O O O O O Si O O Hf O O O O O O O Hf O O Hf O O Hf Hf Hf Hf O O O O O Hf O O O O O Hf O Hf Hf Hf O Hf O Hf Hf O O O Hf O Hf Hf O O O O Hf O O O O O O Hf O O Hf O O Hf O O Hf Hf O O O O O O O Nb Nb O Nb La La O O O O Nb O La O Nb O O O O O O La La La O O O O O O O Nb", "tags": "100011000101101101011011100110011111000111001110001001111000010000000100112112122211122211122211212112212121122112112112212212222112221121122211111111111111111111111111111111111111", "positions_angstrom": [[10.067, 4.599, 13.071], [8.499, 0.38, 6.334], [6.005, 5.307, 7.926], [9.253, 5.872, 6.869], [6.849, 4.071, 10.064], [7.974, 7.922, 10.339], [2.183, 1.842, 8.114], [8.112, 10.235, 7.777], [0.698, 2.908, 6.194], [5.862, 9.215, 9.282], [9.8, 2.844, 7.041], [9.412, 5.719, 10.585], [0.948, 1.786, 9.25], [5.594, 0.103, 7.307], [7.683, 4.19, 12.641], [8.831, 1.414, 11.32], [1.512, 9.627, 7.783], [6.946, 8.512, 11.463], [10.091, 1.973, 8.378], [9.325, 7.166, 9.735], [4.399, 3.746, 9.692], [7.318, 10.379, 5.322], [6.86, 1.122, 9.505], [8.743, 3.942, 13.815], [3.967, 0.014, 10.906], [7.854, 5.862, 6.036], [1.434, 7.113, 6.019], [9.272, 2.443, 14.113], [3.189, 8.388, 9.684], [1.994, 0.681, 5.754], [9.397, 4.352, 7.407], [9.147, 8.471, 13.204], [10.195, 0.558, 11.565], [10.263, 5.75, 11.943], [7.599, 8.112, 12.904], [5.34, 8.146, 11.376], [5.011, 2.874, 6.119], [5.503, 6.865, 5.818], [4.252, 7.87, 5.826], [6.966, 10.134, 11.615], [9.783, 9.593, 12.189], [0.564, 0.426, 10.177], [9.069, 6.907, 8.132], [4.816, 9.271, 5.11], [0.21, 7.889, 10.104], [1.38, 5.795, 11.946], [6.486, 3.829, 11.641], [2.5, 8.381, 8.175], [2.096, 2.129, 6.51], [8.59, 2.023, 6.311], [4.581, 9.177, 10.302], [5.71, 4.23, 5.538], [5.738, 3.947, 8.802], [4.782, 5.594, 13.594], [5.178, 4.52, 12.346], [7.254, 1.101, 11.068], [9.83, 6.58, 16.221], [1.685, 7.072, 7.639], [0.053, 6.23, 5.901], [9.991, 10.393, 6.028], [1.025, 9.971, 6.253], [8.337, 4.618, 15.218], [6.66, 10.376, 8.489], [6.28, 5.552, 6.325], [3.852, 8.416, 7.293], [5.303, 1.534, 5.237], [3.381, 3.003, 6.085], [5.571, 2.79, 7.663], [1.128, 8.597, 5.424], [1.392, 2.846, 10.345], [5.718, 0.02, 5.684], [2.946, 6.941, 5.334], [0.713, 1.127, 12.675], [6.521, 6.765, 21.807], [6.447, 9.278, 24.07], [1.869, 6.46, 15.562], [10.084, 5.118, 20.168], [6.445, 4.031, 24.071], [2.203, 3.22, 13.342], [8.198, 3.705, 25.882], [8.197, 8.956, 25.883], [4.695, 5.145, 24.364], [1.324, 0.099, 22.274], [4.3, 3.343, 18.666], [10.031, 1.17, 21.568], [9.946, 9.279, 24.066], [1.204, 1.262, 25.829], [8.196, 10.394, 24.356], [3.784, 1.422, 18.805], [2.97, 6.185, 21.64], [8.235, 9.322, 19.953], [9.949, 1.304, 23.875], [4.698, 1.262, 25.829], [2.943, 4.032, 24.072], [6.886, 3.216, 21.184], [2.915, 0.932, 20.573], [4.697, 10.392, 24.357], [4.798, 5.355, 22.208], [1.194, 3.702, 25.89], [3.486, 9.258, 19.357], [2.826, 4.025, 20.811], [6.446, 6.555, 23.88], [2.946, 7.808, 25.461], [8.101, 0.486, 21.918], [2.946, 2.556, 25.456], [2.069, 5.196, 13.907], [9.946, 2.558, 25.457], [1.918, 7.885, 21.349], [0.938, 3.67, 19.874], [1.192, 8.956, 25.884], [1.196, 5.143, 24.364], [8.214, 4.347, 20.079], [4.682, 10.471, 22.296], [2.949, 1.309, 23.869], [7.06, 3.19, 18.735], [3.089, 9.521, 21.374], [4.692, 3.703, 25.885], [5.036, 4.117, 20.441], [2.736, 2.2, 22.062], [9.949, 4.028, 24.07], [8.189, 1.266, 25.827], [4.607, 0.45, 17.298], [1.202, 6.515, 25.833], [1.195, 10.395, 24.356], [8.118, 5.471, 22.083], [2.951, 6.558, 23.877], [2.945, 9.283, 24.075], [9.946, 6.554, 23.88], [8.198, 6.514, 25.835], [9.579, 2.599, 20.059], [6.203, 1.36, 21.648], [6.444, 1.305, 23.871], [4.697, 8.952, 25.883], [6.447, 7.806, 25.461], [1.468, 8.701, 14.033], [7.789, 8.247, 21.665], [9.946, 7.811, 25.459], [1.259, 5.461, 22.304], [4.653, 2.708, 21.936], [6.444, 2.557, 25.454], [8.198, 5.144, 24.362], [4.696, 6.512, 25.839], [6.939, 1.789, 16.254], [4.608, 7.849, 21.346], [0.774, 4.076, 15.303], [1.076, 1.249, 15.602], [4.761, 7.22, 17.415], [9.259, 7.862, 19.437], [0.715, 2.291, 14.232], [10.246, 4.814, 16.838], [9.989, 7.139, 12.784], [4.686, 7.835, 19.172], [3.412, 2.46, 11.213], [3.676, 5.194, 17.115], [6.359, 8.645, 19.205], [1.177, 4.817, 18.038], [8.53, 5.091, 17.913], [5.995, 6.342, 14.272], [0.654, 8.041, 15.553], [3.805, 6.055, 19.64], [1.762, 8.194, 11.796], [3.503, 6.444, 13.037], [7.429, 3.544, 17.004], [6.269, 2.195, 11.785], [9.494, 2.988, 17.031], [9.342, 8.665, 14.779], [10.063, 10.372, 20.105], [0.848, 9.182, 16.913], [6.453, 5.638, 20.069], [10.095, 7.045, 21.496], [10.428, 0.805, 17.795], [7.243, 6.895, 16.03], [6.065, 4.76, 16.688], [5.536, 1.032, 19.804], [8.042, 0.115, 18.297], [1.685, 2.118, 18.658], [3.908, 4.724, 14.733], [6.702, 9.27, 16.148], [0.855, 2.735, 21.766], [6.492, 0.199, 17.182]]}, "structure_after_r2SCAN": {"cell_angstrom": [10.5, 10.5, 31.0], "elements": "O Si O Si O O O O O O Si O Si O O O O Si O Si O O O Si O O Si O O O O Si Si Si O O Si O Si O O O O O O O Si Si Si O Si O Si Si O Si O O O O Si O Si Si O O O O O O Si O O Hf O O O O O O O Hf O O Hf O O Hf Hf Hf Hf O O O O O Hf O O O O O Hf O Hf Hf Hf O Hf O Hf Hf O O O Hf O Hf Hf O O O O Hf O O O O O O Hf O O Hf O O Hf O O Hf Hf O O O O O O O Nb Nb O Nb La La O O O O Nb O La O Nb O O O O O O La La La O O O O O O O Nb", "tags": "100011000101101101011011100110011111000111001110001001111000010000000100112112122211122211122211212112212121122112112112212212222112221121122211111111111111111111111111111111111111", "positions_angstrom": [[10.255, 4.579, 12.945], [8.499, 0.38, 6.334], [6.005, 5.307, 7.926], [9.253, 5.872, 6.869], [6.91, 4.0, 9.996], [8.056, 7.933, 10.34], [2.183, 1.842, 8.114], [8.112, 10.235, 7.777], [0.698, 2.908, 6.194], [5.893, 9.185, 9.254], [9.8, 2.844, 7.041], [9.51, 5.737, 10.54], [0.95, 1.78, 9.235], [5.594, 0.103, 7.307], [7.855, 4.127, 12.514], [8.905, 1.374, 11.28], [1.512, 9.627, 7.783], [7.04, 8.485, 11.487], [10.091, 1.973, 8.378], [9.395, 7.188, 9.712], [4.419, 3.767, 9.703], [7.318, 10.379, 5.322], [6.859, 1.102, 9.52], [8.943, 3.884, 13.657], [3.982, -0.122, 10.946], [7.854, 5.862, 6.036], [1.434, 7.113, 6.019], [9.479, 2.388, 13.954], [3.252, 8.324, 9.656], [1.994, 0.681, 5.754], [9.397, 4.352, 7.407], [9.273, 8.452, 13.192], [10.27, 0.516, 11.503], [10.413, 5.777, 11.859], [7.72, 8.1, 12.917], [5.449, 8.081, 11.357], [5.011, 2.874, 6.119], [5.503, 6.865, 5.818], [4.252, 7.87, 5.826], [7.023, 10.107, 11.628], [9.87, 9.567, 12.155], [0.599, 0.382, 10.1], [9.069, 6.907, 8.132], [4.816, 9.271, 5.11], [0.281, 7.915, 10.057], [1.526, 5.858, 11.843], [6.6, 3.791, 11.58], [2.5, 8.381, 8.175], [2.096, 2.129, 6.51], [8.59, 2.023, 6.311], [4.648, 9.085, 10.294], [5.71, 4.23, 5.538], [5.738, 3.947, 8.802], [4.93, 5.583, 13.494], [5.329, 4.534, 12.255], [7.32, 1.064, 11.066], [9.998, 6.51, 16.095], [1.685, 7.072, 7.639], [0.053, 6.23, 5.901], [9.991, 10.393, 6.028], [1.025, 9.971, 6.253], [8.549, 4.537, 15.076], [6.66, 10.376, 8.489], [6.28, 5.552, 6.325], [3.852, 8.416, 7.293], [5.303, 1.534, 5.237], [3.381, 3.003, 6.085], [5.571, 2.79, 7.663], [1.128, 8.597, 5.424], [1.399, 2.814, 10.348], [5.718, 0.02, 5.684], [2.946, 6.941, 5.334], [0.873, 1.037, 12.562], [6.798, 6.579, 21.572], [6.714, 9.091, 23.826], [2.014, 6.366, 15.468], [10.322, 4.923, 19.946], [6.712, 3.844, 23.827], [2.362, 3.189, 13.188], [8.465, 3.518, 25.638], [8.464, 8.769, 25.639], [4.962, 4.958, 24.12], [1.59, -0.117, 22.033], [4.597, 3.145, 18.476], [10.3, 0.96, 21.336], [10.213, 9.092, 23.822], [1.471, 1.076, 25.585], [8.463, 10.207, 24.112], [4.045, 1.238, 18.574], [3.23, 5.992, 21.409], [8.505, 9.099, 19.661], [10.216, 1.117, 23.631], [4.965, 1.076, 25.585], [3.21, 3.845, 23.828], [7.146, 3.011, 20.911], [3.189, 0.732, 20.342], [4.964, 10.206, 24.113], [5.068, 5.176, 21.982], [1.461, 3.516, 25.646], [3.758, 9.057, 19.118], [3.104, 3.829, 20.614], [6.713, 6.368, 23.636], [3.213, 7.622, 25.217], [8.37, 0.306, 21.706], [3.213, 2.369, 25.212], [2.212, 5.179, 13.764], [10.214, 2.371, 25.213], [2.185, 7.685, 21.105], [1.197, 3.492, 19.696], [1.459, 8.769, 25.64], [1.463, 4.956, 24.12], [8.464, 4.156, 19.806], [4.944, 10.284, 22.053], [3.216, 1.122, 23.625], [7.4, 2.921, 18.472], [3.355, 9.326, 21.13], [4.959, 3.516, 25.641], [5.295, 3.933, 20.231], [3.023, 2.009, 21.824], [10.216, 3.841, 23.826], [8.456, 1.079, 25.583], [4.84, 0.333, 17.027], [1.469, 6.328, 25.589], [1.462, 10.208, 24.112], [8.373, 5.284, 21.849], [3.218, 6.372, 23.633], [3.212, 9.096, 23.83], [10.213, 6.368, 23.636], [8.465, 6.328, 25.591], [9.873, 2.388, 19.829], [6.478, 1.162, 21.392], [6.712, 1.118, 23.627], [4.964, 8.765, 25.639], [6.714, 7.62, 25.217], [1.642, 8.652, 13.988], [8.071, 8.058, 21.405], [10.214, 7.624, 25.215], [1.519, 5.257, 22.054], [4.942, 2.508, 21.71], [6.711, 2.37, 25.21], [8.465, 4.958, 24.118], [4.964, 6.325, 25.595], [7.226, 1.628, 15.977], [4.884, 7.66, 21.104], [0.971, 4.01, 15.151], [1.336, 1.174, 15.444], [4.987, 7.013, 17.193], [9.505, 7.63, 19.158], [0.919, 2.227, 14.096], [10.477, 4.754, 16.69], [10.111, 7.117, 12.769], [4.95, 7.631, 18.945], [3.463, 2.364, 11.135], [3.863, 4.984, 16.948], [6.634, 8.41, 18.916], [1.426, 4.688, 17.878], [8.723, 4.961, 17.728], [6.16, 6.282, 14.184], [0.835, 7.973, 15.494], [4.067, 5.853, 19.418], [1.878, 8.272, 11.753], [3.656, 6.453, 12.971], [7.671, 3.375, 16.743], [6.354, 2.169, 11.786], [9.761, 2.913, 16.853], [9.537, 8.674, 14.752], [10.314, 10.153, 19.887], [1.081, 9.089, 16.869], [6.707, 5.45, 19.831], [10.361, 6.861, 21.241], [10.642, 0.725, 17.606], [7.403, 6.766, 15.963], [6.262, 4.55, 16.515], [5.814, 0.799, 19.544], [8.305, -0.096, 18.032], [1.963, 1.985, 18.467], [4.052, 4.663, 14.585], [6.876, 9.152, 15.91], [1.135, 2.525, 21.563], [6.726, 0.072, 16.941]]}, "run_times": ["melt and quench of 2 cells with the learned potential PET-MAD, 64 runs (180 atoms): 2,250 to 5,180 s each on 4 vCPUs (AMD EPYC, Intel Xeon).", "r²SCAN relaxation, 128 runs (180 atoms): 137 to 967 s each on 16 vCPUs (AMD EPYC, Intel Xeon).", "HSE06 single point, 4 runs (180 atoms): 591 to 1,078 s each on 16 vCPUs (AMD EPYC, Intel Xeon)."]}